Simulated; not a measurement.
{"title": "Ligand's removal by adsorbed hydrogen, on bare Ru(0001): first HF dissociates at a bond to H; and in this step the two parts join again and leave", "sort": "ligand's removal by adsorbed hydrogen", "process": "Steps of this sort occur in the reducing step of a metal's deposition. These molecules and this surface are one of many combinations that were calculated for comparison, and need not be a working process.", "equation": "F* + H* → HF", "notation": "A star marks what is bound to the surface.", "surface": "bare Ru(0001), carrying the product of HF → F* + H*", "molecules": ["HF, hydrogen fluoride"], "series": [{"series": "on several surfaces: first HF dissociates at a bond to H; and in this step the two parts join again and leave", "what_changes": "the surface", "here": "bare Ru(0001)"}, {"series": "on bare Ru(0001): first HL dissociates at a bond to H; and in this step the two parts join again and leave", "what_changes": "the ligand L", "here": "F"}], "method": {"slab": "The slab was cut from the bulk crystal, with 4 atomic layers. The lowest 2 are held at the bulk's places. The cell has r²SCAN+rVV10's own lattice constants. For this record DFT relaxed all but the 32 held atoms of the slab's 66 (Ru₆₄HF), in a periodic cell of 10.79 by 10.79 Å at 120° (1.01 nm²) that is 22.5 Å high.", "dft": "Plane-wave PAW DFT in our DFT code, with a cutoff of 570 eV (around which the plane waves fade out), a 3×3 mesh of k-points shifted from Γ by 0.5 and 0.5 of a step, Gaussian smearing of 0.2 eV and a dipole correction. Each gas is one molecule in a box, at the same cutoff. Structures were converged on r²SCAN+rVV10's own forces, to 0.03 eV/Å unless a doubt says otherwise, by our optimiser, in which a learned potential only chooses the next point. Each energy is then a single point with a search for lower electronic states, magnetic ones included. The values in rev-vdW-DF2 and RPBE are such single points on r²SCAN+rVV10's structures, and not those methods' own minima or saddles. RPBE has no dispersion term, so can put a state that dispersion binds, as it does a large adsorbed molecule, far too high.", "search": "Paths were searched with the potential PET-MAD (PET-MAD-S 1.6, learned from r²SCAN without spin), with D3(BJ) added. From 1 choice of reacting atoms it relaxed 189 poses with the bonds half made, tried to climb from 1 of them to saddles, and drove the bonds from 20 other starts, and found 21 paths, repeats included. A second learned potential made 117 further searches for saddles. 3 of the lowest paths were then tried in DFT. The record gives one that runs downhill from the gas if there is one, and otherwise the lowest, preferring those without side reactions. Each saddle has a negative curvature in DFT, and was followed down on both sides. A lower path, or another reaction altogether, may exist.", "zero_point_terms": "They are harmonic, from the vibrations of 8 atoms at and around the reacting bonds, with all the others held. Each is for r²SCAN+rVV10's own states, and needn't suit a method whose value is between others.", "warnings": "The optimiser's points go through the program's interface for dynamics, which can warn of a trajectory's energy whenever the search jumps to an unrelated structure. A real change of electronic state at a given structure shows against its single point, and is then listed as a doubt."}, "known_errors": ["Too few measurements were found to check this sort of step. Against the barrier to H₂'s desorption from Cu(111), derived from experiments, r²SCAN+rVV10 was 0.10 eV too high (11% of its size). On the same structures the error was 0.01 eV (1%) in rev-vdW-DF2, 0.01 eV (1%) in RPBE.", "In 97 random steps of this kind, searched with one potential, a second search with twice the tries found a path more than 0.1 eV lower, or one with no barrier, in 16, where barriers averaged 0.9 eV. Three slower ones hadn't ended, and neither search can find a mechanism that wasn't among its routes.", "On our structures, mostly of non-metals, VASP's single points repeated 133 of r²SCAN+rVV10's barriers to 0.008 eV on average (1% of their mean size), and 159 reaction energies to 0.012 eV (1%). A finer k-mesh moved such values by under 0.01 eV on average (under 1%), and by 0.17 eV at most.", "Energies are electronic ones, extrapolated to no smearing, with no zero-point, thermal or entropy terms and no spin–orbit coupling. They hold for this slab and coverage, and the slab's size wasn't varied for this case."], "reacting_bonds": {"site_and_mechanism": "from neighbouring sites", "bonds_to_form": ["H66–F65"], "bonds_free_to_break_or_stay": ["H66–Ru55", "H66–Ru56", "H66–Ru60", "F65–Ru51", "F65–Ru62", "F65–Ru63"]}, "outcome": "One saddle was found on the path.", "values": [{"quantity": "barrier", "definition": "The energy of the saddle less that of the surface before the step. The path itself starts 0.08 eV above the latter, and no barrier between those two was calculated.", "eV": {"r²SCAN+rVV10": 1.3, "rev-vdW-DF2": 1.14, "RPBE": 1.05}, "agreement": "The slab's 2 methods with dispersion span 0.16 eV, or 12% of r²SCAN+rVV10's value.", "zero_point_term_to_add_eV": {"r²SCAN+rVV10": -0.09}}, {"quantity": "reverse barrier", "definition": "The energy of the saddle less that of the path's end.", "eV": {"r²SCAN+rVV10": 0.38, "rev-vdW-DF2": 0.36, "RPBE": 0.47}, "agreement": "The slab's 2 methods with dispersion span 0.02 eV, or 5% of r²SCAN+rVV10's value.", "zero_point_term_to_add_eV": {"r²SCAN+rVV10": -0.16}}, {"quantity": "reaction energy", "definition": "The energy of the products apart less that of the surface before the step. It's negative where the step releases energy. The surface after was relaxed from this path's end, and may not be in its lowest form.", "eV": {"r²SCAN+rVV10": 1.25, "rev-vdW-DF2": 0.99, "RPBE": 0.5}, "agreement": "The slab's 2 methods with dispersion agree on the sign, and span 0.26 eV, or 21% of r²SCAN+rVV10's value. RPBE, without dispersion, has the same sign as r²SCAN+rVV10.", "zero_point_term_to_add_eV": {"r²SCAN+rVV10": 0.04}}, {"quantity": "reaction energy before anything leaves", "definition": "The energy of the path's end less that of the surface before the step.", "eV": {"r²SCAN+rVV10": 0.93, "rev-vdW-DF2": 0.78, "RPBE": 0.58}, "agreement": "The slab's 2 methods with dispersion agree on the sign, and span 0.15 eV, or 16% of r²SCAN+rVV10's value. RPBE, without dispersion, has the same sign as r²SCAN+rVV10.", "zero_point_term_to_add_eV": {"r²SCAN+rVV10": 0.07}}, {"quantity": "desorption energy of what leaves", "definition": "The energy of the products apart less that of the path's end. It includes the surface's relaxation afterwards, and no barrier to it was searched for.", "eV": {"r²SCAN+rVV10": 0.33, "rev-vdW-DF2": 0.2, "RPBE": -0.08}, "agreement": "The slab's 2 methods with dispersion agree on the sign, and span 0.13 eV, or 39% of r²SCAN+rVV10's value. RPBE, without dispersion, has the opposite sign to r²SCAN+rVV10.", "zero_point_term_to_add_eV": {"r²SCAN+rVV10": -0.03}}], "rate_constants": {"about": "log₁₀ of rates in s⁻¹ over one saddle at one site, by harmonic transition-state theory. Each takes its method's energies, and r²SCAN+rVV10's quantum vibrations of the atoms that the zero-point terms cover, with those under 50 cm⁻¹ raised to that. The spread is that of the methods with dispersion. It isn't the whole error, since tunnelling, other paths, anharmonic motion and the other atoms' entropy are left out. None is given where a barrier is too low for the theory, or from a molecule that the method binds by under 3kT. They haven't been checked against measurements, and aren't rates of growth or etching.", "tables": [{"of": "From the surface before the step over the saddle.", "rates": [{"celsius": 100, "log10_per_second": {"r²SCAN+rVV10": -3.3, "rev-vdW-DF2": -1.1, "RPBE": 0.1}, "spread_in_decades": 2.2}, {"celsius": 200, "log10_per_second": {"r²SCAN+rVV10": 0.3, "rev-vdW-DF2": 2.0, "RPBE": 3.0}, "spread_in_decades": 1.7}, {"celsius": 300, "log10_per_second": {"r²SCAN+rVV10": 2.6, "rev-vdW-DF2": 4.0, "RPBE": 4.9}, "spread_in_decades": 1.4}, {"celsius": 400, "log10_per_second": {"r²SCAN+rVV10": 4.3, "rev-vdW-DF2": 5.5, "RPBE": 6.2}, "spread_in_decades": 1.2}]}, {"of": "Backwards from the path's end over the saddle. The molecule can desorb instead, so this doesn't rank gases by how readily they react.", "rates": [{"celsius": 100, "log10_per_second": {"r²SCAN+rVV10": 9.0, "rev-vdW-DF2": 9.3, "RPBE": null}, "spread_in_decades": 0.3}, {"celsius": 200, "log10_per_second": {"r²SCAN+rVV10": 9.6, "rev-vdW-DF2": 9.9, "RPBE": null}, "spread_in_decades": 0.3}, {"celsius": 300, "log10_per_second": {"r²SCAN+rVV10": 10.0, "rev-vdW-DF2": 10.2, "RPBE": null}, "spread_in_decades": 0.2}, {"celsius": 400, "log10_per_second": {"r²SCAN+rVV10": 10.3, "rev-vdW-DF2": null, "RPBE": null}}]}]}, "notes": ["A separate search over sites and conformers found no product of this equation alone that lies more than 0.05 eV below this path's."], "states": {"about": "All of these are r²SCAN+rVV10's, unless a key names another method. An atom's number is its place in the cell, and a bonded neighbour is any atom within about 1.3 times the sum of the covalent radii, which at a saddle can be a mere contact. Energies count from the surface before the step, with any arriving gas far away. An imaginary wavenumber is from DFT's curvature along a direction that the optimiser's model gave, so its size is a lower limit. Stiff vibrations are the harmonic ones above 1300 cm⁻¹, of the atoms around the reacting bonds alone. Where a molecule has no bound empty level, its LUMO is a state of its box. A d band's centre is taken from 10 eV below the Fermi level to 5 eV above. The dipole is the whole cell's, and is positive where its positive end is on top.", "in_order": [{"state": "the surface before the step", "is": "a minimum", "energy_eV": 0.0, "lengths_Å": {"H66–F65": 4.71, "H66–Ru55": 1.9, "H66–Ru56": 1.9, "H66–Ru60": 1.89, "F65–Ru51": 2.24, "F65–Ru62": 2.24, "F65–Ru63": 2.26}, "bonded_neighbours_Å": {"Ru51": "F65 2.24, 9 Ru at 2.57 to 2.74", "Ru55": "H66 1.90, 9 Ru at 2.58 to 2.74", "Ru56": "H66 1.90, 9 Ru at 2.58 to 2.74", "Ru60": "H66 1.89, 9 Ru at 2.59 to 2.72", "Ru62": "F65 2.24, 9 Ru at 2.58 to 2.73", "Ru63": "F65 2.26, 9 Ru at 2.57 to 2.73", "F65": "Ru51 2.24, Ru62 2.24, Ru63 2.26", "H66": "Ru60 1.89, Ru55 1.90, Ru56 1.90"}, "bader_charges_e": {"Ru51": 0.14, "Ru55": 0.04, "Ru56": 0.04, "Ru60": 0.03, "Ru62": 0.13, "Ru63": 0.12, "F65": -0.67, "H66": -0.29}, "work_function_eV": 5.26, "d_band_centres_from_the_fermi_level_eV": {"Ru51": -1.71, "Ru55": -1.74, "Ru56": -1.73, "Ru60": -1.73, "Ru62": -1.71, "Ru63": -1.71}, "dipole_e_Å": -0.05}, {"state": "the path's start", "is": "a minimum", "energy_eV": 0.08, "lengths_Å": {"H66–F65": 3.23, "H66–Ru55": 1.89, "H66–Ru56": 1.89, "H66–Ru60": 3.29, "F65–Ru51": 2.26, "F65–Ru62": 2.23, "F65–Ru63": 2.24}, "other_bonds_since_the_reactants": "Ru51–H66 formed"}, {"state": "the saddle", "is": "a saddle", "energy_eV": 1.3, "lengths_Å": {"H66–F65": 1.28, "H66–Ru55": 2.03, "H66–Ru56": 2.03, "H66–Ru60": 3.33, "F65–Ru51": 2.14, "F65–Ru62": 3.83, "F65–Ru63": 3.83}, "angles_deg": {"Ru55–H66–F65": 133, "Ru56–H66–F65": 132, "Ru60–H66–F65": 168, "Ru51–F65–H66": 71, "Ru62–F65–H66": 108, "Ru63–F65–H66": 108}, "imaginary_wavenumber_per_cm": 1147, "bonded_neighbours_Å": {"Ru51": "F65 2.14, 9 Ru at 2.58 to 2.75", "Ru55": "9 Ru at 2.56 to 2.75", "Ru56": "9 Ru at 2.56 to 2.75", "Ru60": "9 Ru at 2.57 to 2.70", "Ru62": "9 Ru at 2.56 to 2.71", "Ru63": "9 Ru at 2.56 to 2.71", "F65": "Ru51 2.14", "H66": "none"}, "bader_charges_e": {"Ru51": 0.2, "Ru55": -0.03, "Ru56": -0.03, "Ru60": -0.04, "Ru62": -0.04, "Ru63": -0.04, "F65": -0.65, "H66": 0.19}, "work_function_eV": 5.41, "dipole_e_Å": -0.13}, {"state": "the path's end", "is": "a minimum", "energy_eV": 0.93, "lengths_Å": {"H66–F65": 0.94, "H66–Ru55": 2.93, "H66–Ru56": 2.93, "H66–Ru60": 4.19, "F65–Ru51": 2.44, "F65–Ru62": 3.81, "F65–Ru63": 3.81}, "stiff_vibrations_per_cm": [3651], "bonded_neighbours_Å": {"Ru51": "9 Ru at 2.58 to 2.72", "Ru55": "9 Ru at 2.56 to 2.72", "Ru56": "9 Ru at 2.56 to 2.72", "Ru60": "9 Ru at 2.57 to 2.71", "Ru62": "9 Ru at 2.56 to 2.71", "Ru63": "9 Ru at 2.56 to 2.71", "F65": "H66 0.94", "H66": "F65 0.94"}, "bader_charges_e": {"Ru51": 0.06, "Ru55": -0.11, "Ru56": -0.11, "Ru60": -0.07, "Ru62": -0.06, "Ru63": -0.06, "F65": -0.75, "H66": 0.7}, "work_function_eV": 5.07, "dipole_e_Å": 0.06}, {"state": "the surface after the step", "is": "a minimum", "bonded_neighbours_Å": {"Ru51": "9 Ru at 2.57 to 2.70", "Ru55": "9 Ru at 2.57 to 2.70", "Ru56": "9 Ru at 2.57 to 2.70", "Ru60": "9 Ru at 2.57 to 2.70", "Ru62": "9 Ru at 2.57 to 2.70", "Ru63": "9 Ru at 2.57 to 2.70"}, "bader_charges_e": {"Ru51": -0.06, "Ru55": -0.06, "Ru56": -0.06, "Ru60": -0.06, "Ru62": -0.06, "Ru63": -0.06}, "work_function_eV": 5.15, "dipole_e_Å": 0.02}, {"state": "the leaving gas", "is": "a molecule of HF", "lengths_Å": {"H66–F65": 0.92}, "stiff_vibrations_per_cm": [4092], "bonded_neighbours_Å": {"F65": "H66 0.92", "H66": "F65 0.92"}, "bader_charges_e": {"F65": -0.72, "H66": 0.72}, "homo_lumo_gap_eV": {"r²SCAN+rVV10": 9.74}}]}, "structures": {"about": "Positions in Å of the reacting groups and the atoms that hold them, with the vacuum along +z. The slab is periodic in its plane, so two bonded atoms may be printed a cell apart. The minima and saddles are r²SCAN+rVV10's.", "the path's start": "Ru51 -1.38 5.44 12.33; Ru55 1.38 5.44 12.33; Ru56 0.00 7.82 12.33; Ru60 2.71 7.79 12.30; Ru62 -2.70 3.14 12.30; Ru63 -4.03 5.44 12.30; F65 -2.75 4.64 13.95; H66 0.00 6.23 13.36", "the saddle": "Ru51 -1.37 5.44 12.31; Ru55 1.39 5.46 12.32; Ru56 0.03 7.82 12.32; Ru60 2.70 7.79 12.30; Ru62 -2.71 3.10 12.30; Ru63 -4.06 5.45 12.30; F65 -0.86 5.74 14.37; H66 0.05 6.26 13.63", "the path's end": "Ru51 -1.36 5.45 12.32; Ru55 1.36 5.46 12.30; Ru56 0.01 7.80 12.30; Ru60 2.69 7.78 12.30; Ru62 -2.71 3.10 12.30; Ru63 -4.06 5.45 12.30; F65 -1.15 5.57 14.76; H66 -0.34 6.03 14.61"}, "run_times": ["search for the lowest product with the learned potential PET-MAD and D3(BJ), 2 runs (66 atoms): 56 to 193 s each on 16 vCPUs (AMD EPYC, Intel Xeon).", "first guesses at the step's saddles with the learned potential PET-MAD and D3(BJ), 2 runs (66 atoms): 185 to 378 s each on 16 vCPUs (AMD EPYC).", "relaxations with a learned potential, and not DFT, 2 runs (64 to 66 atoms): 4 to 14 s each on one shared H100.", "checks of the proposed structures with the learned potential PET-MAD and D3(BJ), 3 runs (66 atoms): 16 to 145 s each on 8 vCPUs (AMD EPYC, Intel Xeon).", "r²SCAN+rVV10 relaxation in our DFT code, with the learned potential PET-MAD choosing the steps, 9 runs (64 to 66 atoms): 89 to 201 s each on 16 vCPUs (AMD EPYC).", "r²SCAN+rVV10 single point in our DFT code, with a search for lower electronic states, 12 runs (64 to 66 atoms): 604 to 1,274 s each on 16 vCPUs (AMD EPYC, Intel Xeon).", "r²SCAN+rVV10 relaxation of a molecule in our DFT code, with the learned potential PET-MAD choosing the steps, 2 runs (2 atoms): 13 to 20 s each on 8 vCPUs (AMD EPYC).", "r²SCAN+rVV10 single point of a molecule in our DFT code, with a search for lower electronic states, 2 runs (2 atoms): 13 to 26 s each on 8 vCPUs (AMD EPYC).", "search for the step's paths with the learned potential PET-MAD and D3(BJ) (66 atoms): 1,347 s on 16 vCPUs (AMD EPYC).", "searches for saddles and their ends with a learned potential, and not DFT, 3 runs (66 atoms): 3 to 77 s each on one shared H100.", "turning groups about their bonds, with no energies: 2 s on 4 vCPUs (AMD EPYC).", "r²SCAN+rVV10 search for saddles and their ends in our DFT code, with the learned potential PET-MAD choosing the steps (66 atoms): 2,196 s on 16 vCPUs (AMD EPYC).", "rev-vdW-DF2 single point of a molecule in our DFT code, with a search for lower electronic states (2 atoms): 20 s on 8 vCPUs (AMD EPYC).", "RPBE single point of a molecule in our DFT code, with a search for lower electronic states (2 atoms): 11 s on 8 vCPUs (AMD EPYC).", "rev-vdW-DF2 single point in our DFT code, with a search for lower electronic states (66 atoms): 371 s on 16 vCPUs (AMD EPYC).", "RPBE single point in our DFT code, with a search for lower electronic states (66 atoms): 405 s on 16 vCPUs (AMD EPYC).", "rev-vdW-DF2 single points on 3 structures in our DFT code, with a search for lower electronic states (66 atoms): 1,203 s on 16 vCPUs (AMD EPYC).", "RPBE single points on 3 structures in our DFT code, with a search for lower electronic states (66 atoms): 1,071 s on 16 vCPUs (AMD EPYC).", "r²SCAN+rVV10 force constants by finite differences in our DFT code, 4 runs (64 to 66 atoms): 1,294 to 1,824 s each on 16 vCPUs (AMD EPYC).", "r²SCAN+rVV10 force constants by finite differences in our DFT code (2 atoms): 54 s on 8 vCPUs (AMD EPYC)."]}